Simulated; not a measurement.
{"formula": "LaNi9Si4", "space_group": "I4/mcm", "property": "relaxed structure and formation energy", "method": {"name": "r²SCAN", "program": "dft", "known_error": "On alloys and other crystals with few anions or none in our tests, it missed measured formation enthalpies by 0.05 eV per atom and volumes by 1.5% on average. Its competing phases and elements may have used one too. Put on one zero, their energies agreed within 0.13 meV per atom in nine of ten, but about one magnetic run in fifty ended in another state."}, "notes": ["A learned potential took the relaxation's first steps, and DFT finished it. No distortion of lower symmetry was looked for, except any that an order of spins or orbitals brings, so the crystal may be unstable against one.", "The hull is built from a list of measured and predicted phases of these elements, in the same method. Most of those were relaxed by a learned potential and then loosely by DFT, which in a few left the potential's cell as it was.", "In our tests the cohesive energies of 22 transition metals missed by 0.4 eV per atom on average, and a compound carries its elements' errors in proportion.", "The states at the Fermi level are averaged over about 0.1 eV.", "A label such as Ni1 counts that element's sites, in the structure's order.", "The formation energy is relative to double hcp La, ferromagnetic fcc Ni and diamond Si.", "Our list of phases has no other structure of this formula, so none was compared."], "structure": {"cell": {"a": 7.802, "c": 11.341}, "sites": [["La", "4a", 0, 0, 0.25], ["Ni", "4d", 0, 0.5, 0], ["Ni", "16k", 0.0682, 0.2053, 0], ["Ni", "16l", 0.1293, 0.6293, 0.3155], ["Si", "16l", 0.1711, 0.6711, 0.1165]], "relaxed_in": "r²SCAN", "before_relaxation": {"source": "a measured one from the Crystallography Open Database", "space_group": "I4/mcm", "cell": {"a": 7.872, "c": 11.481}, "sites": [["La", "4a", 0, 0, 0.25], ["Ni", "4d", 0, 0.5, 0], ["Ni", "16k", 0.0686, 0.204, 0], ["Ni", "16l", 0.1295, 0.6295, 0.3157], ["Si", "16l", 0.1707, 0.6707, 0.1179]]}}, "values": {"formation_energy_eV_per_atom": -0.579, "energy_above_hull_meV_per_atom": 2, "cohesive_energy_eV_per_atom": 5.18, "band_gap_eV": 0.0, "states_at_fermi_level_per_eV_per_atom": 0.68, "unenhanced_sommerfeld_coefficient_mJ_per_K2_per_mol_of_atoms": 1.59, "density_g_per_cm3": 7.5, "volume_Å3_per_atom": 12.33, "magnetic_order": "none", "dimensions_of_bonding": 3, "is_polar": false, "nearest_neighbours_Å": {"Ni–Si": 2.3, "Ni–Ni": 2.36, "La–Ni": 3.15}, "neighbours": {"La": "16 Ni (8 at 3.15 and 8 at 3.30 Å) and 8 Si at 3.26 Å", "Ni1": "4 Si at 2.30 Å and 8 Ni (4 at 2.36 and 4 at 2.53 Å) [icosahedron]", "Ni2": "6 Ni (1 at 2.36, 2 at 2.39 and 3 at 2.50 Å), 4 Si (2 at 2.44 and 2 at 2.48 Å) and 2 La at 3.30 Å", "Ni3": "4 Si (1 at 2.30, 1 at 2.33 and 2 at 2.49 Å), 5 Ni (2 at 2.50, 2 at 2.51 and 1 at 2.53 Å) and 2 La at 3.15 Å [2 more Ni at 2.85 to 3.05 Å]", "Si": "9 Ni at 2.30 to 2.49 Å, 1 Si at 2.64 Å and 2 La at 3.26 Å"}, "lowest_mixture_of_other_formulas": [{"formula": "LaNi5Si3", "space_group": "Cmcm", "share_of_atoms": 0.551, "formation_energy_eV_per_atom": -0.698, "structure_is_from": "Alexandria"}, {"formula": "Ni3Si", "space_group": "Pm-3m", "share_of_atoms": 0.327, "formation_energy_eV_per_atom": -0.437, "structure_is_from": "the Materials Project"}, {"formula": "LaNi9Si2", "space_group": "I4_1/amd", "share_of_atoms": 0.122, "formation_energy_eV_per_atom": -0.432, "structure_is_from": "the Materials Project"}], "energy_above_that_mixture_meV_per_atom": 2}, "measured": ["Measured at an unlisted temperature: a = 7.872 Å and c = 11.481 Å (Physical Review B 67, 224428, 2003; COD 1532887). The relaxed volume is 3.0% smaller. In the measured cell, the relaxed fractional coordinates put every atom within 0.02 Å of its measured place.", "Measurements find no magnetic order, from magnetic and thermodynamic properties (a Pauli paramagnet; Michor et al., Physical Review B, 2003).", "The measured Debye temperature is about 400 K, from the low-temperature heat capacity, on a polycrystal (Sengupta and Sampathkumaran, arXiv:cond-mat/0601577, 2006).", "The measured Sommerfeld coefficient is 33 mJ/K² per mole of formula units, at low temperatures, from the specific heat (Michor et al., Physical Review B, 2003).", "Measured: Sommerfeld coefficient 2.36 mJ/(K² mol of atoms) (at low temperatures, from the specific heat).", "Measured: volume 12.71 Å³/atom (diffraction)."], "notes_on_the_results": {"notes": ["The relaxed crystal is itself among the listed phases, one from the Materials Project, and the Materials Project or the COD lists a sample in its space group.", "No lower state came from starting with parallel or opposed spins."]}, "run_times": {"relaxation_and_ground_state": ["r²SCAN single point, 3 runs (28 atoms): from 24 s (5×5×5 k-mesh, light settings) to 30 s (3×3×3 k-mesh, spin-polarised) on 4 vCPUs (AMD EPYC), summing to 82 s.", "r²SCAN single point, 12 runs: from 12 s to 55 s (both of those: 28 atoms, 5×5×5 k-mesh, spin-polarised, light settings) on 16 vCPUs (AMD EPYC), summing to 4.6 min.", "r²SCAN relaxation (28 atoms, 5×5×5 k-mesh, 6 steps): 22 s on 16 vCPUs (AMD EPYC).", "r²SCAN single point with band energies (28 atoms, 5×5×5 k-mesh, bands at 70 k-points): 25 s on 16 vCPUs (AMD EPYC).", "Together these used 91 vCPU-minutes."]}}